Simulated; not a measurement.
{"formula": "LiBaCeBr6", "space_group": "P-31c", "property": "orbital make-up of the electronic states", "method": {"name": "r²SCAN+U (U = 1 eV on Ce), with Löwdin's projections of the states", "program": "dft", "known_error": "We haven't tested it with a U on an f shell, and without a U another choice of orbitals often changes a share by 10 to 60% of itself, and typically moves a centre by 0.1 eV, or by 0.3 for an early metal's d and 0.7 for a metal's p."}, "notes": ["The DFT code projects the states on free atoms' orbitals, made orthogonal by Löwdin's method, and our own script averages over energy, so counts and shares are approximate.", "A shell's centre is the mean energy of the middle 80% of its filled states, over all its element's atoms, and its marks are the means around their 10% and 90% points. Its count includes its share of the bonds, so a formally empty shell has one too.", "Energies are from the valence-band top, and states are counted down to −12 eV, or −17 for Ba 5p, Ce 5d and Br 4p. A shell may have gaps between its marks, so its centre is a mean and needn't be a level. Weight in a distant band can pull a mark far out, and the centre too.", "The U lowers the filled states of the shell that it acts on and raises the empty ones, so these figures depend on its size.", "The shares of the highest filled and the lowest empty state are means over any states that are degenerate with them. Those within 0.3 eV can differ, since a flatter band nearby can outweigh that state.", "The rest of the states lies in shells that aren't named, such as most elements' outer s, or in no orbital, as between the atoms. Most metals' empty p shells aren't projected on, so their neighbours' counts and shares take in part of that weight.", "The empty d shell of Ba is projected on for the shares, and not for the counts.", "The d shells of Ba and Ce are wide enough to take in part of the neighbours' states, so their weight in the filled states can be too high.", "These states are calculated without spin–orbit coupling, which would split Ba 5p, Br 4p and Ce 4f.", "The remaining notes are on the crystal's structure and ground state.", "In our tests on UO₂, CeO₂ and CeF₃, the gap in r²SCAN+U was about 1 to 3 eV too narrow (against the measured gaps in Chen and Kaltsoyannis, J. Phys. Chem. C 126, 11426, 2022; Lukens et al., Chemical Science, 2023; and Itoh et al., Journal of Luminescence, 2009).", "r²SCAN+U can choose the wrong magnetic order, or give one to a crystal that really has none."], "caution": "The crystal's structure or ground state is in some doubt; see the notes after the results.", "structure": {"cell": {"a": 7.309, "c": 14.013}, "sites": [["Li", "2c", "1/3", "2/3", 0.25], ["Ba", "2b", 0, 0, 0], ["Ce", "2d", "2/3", "1/3", 0.25], ["Br", "12i", 0.0146, 0.3682, 0.1339]], "relaxed_in": "r²SCAN+U (U = 1 eV on Ce)", "starting_structure": "a calculated one from the Alexandria database"}, "values": {"filled_shells": {"Ba 5p": {"electrons_per_atom": 6.0, "centre_eV": -12.54, "lower_mark_eV": -13.2, "upper_mark_eV": -12.5}, "Ce 5d": {"electrons_per_atom": 1.6, "centre_eV": null, "lower_mark_eV": null, "upper_mark_eV": -2.0}, "Ce 4f": {"electrons_per_atom": 1.2, "centre_eV": -0.13, "lower_mark_eV": -1.8, "upper_mark_eV": 0.0}, "Br 4p": {"electrons_per_atom": 5.6, "centre_eV": -2.28, "lower_mark_eV": -3.2, "upper_mark_eV": -1.5}}, "shares_within_0.3_eV_of_the_valence_band_top_percent": {"Ce 4f": 100}, "shares_within_0.3_eV_of_the_conduction_band_bottom_percent": {"Ce 4f": 96, "Br 4p": 3, "the rest": 1}, "shares_of_the_highest_filled_state_percent": {"Ce 4f": 100}, "shares_of_the_lowest_empty_state_percent": {"Ce 4f": 95, "Br 4p": 2, "Ba 5d": 1, "the rest": 1}, "other_spins_edge_below_the_valence_band_top_eV": 1.4, "other_spins_edge_above_the_conduction_band_bottom_eV": 0.86, "top_and_bottom_have_opposite_spins": false}, "ground_state": {"method": "r²SCAN+U", "program": "dft", "energy_above_hull_meV_per_atom": 45, "magnetic_order": "ferromagnetic", "kind_of_order_is_decided_in_this_method": false}, "notes_on_the_results": {"notes": ["Part of Ce 5d lies far down, among the s bands, which pull its lower mark down to −14.2 eV, and can pull its centre too, which comes out at −3.92 eV, so neither is given as a value.", "The highest energy at which Ba 5p holds most of the states is −12.50 eV, and the next band begins 9.00 eV above that.", "The remaining notes are on the crystal's structure and ground state.", "The magnetic order is undecided, since the lowest states are too close to rank with confidence. The spins lie 7.3 Å or more apart and hardly couple, so they would be paramagnetic at all but the lowest temperatures.", "The electrons with a U may settle in several states, and this is the lowest that a search found in this cell."]}, "run_times": {"this_property": ["r²SCAN+U single point with density of states, 2 runs (18 atoms, 48 k-points, 324-point k-mesh for the density of states, spin-polarised): 80 to 94 s each on 16 vCPUs (Intel Xeon).", "Of these, the runs added for the analysis of the shells (methods run: r²SCAN+U) used 21 vCPU-minutes.", "Of these, the runs added for the analysis of the band edges (methods run: r²SCAN+U) used 25 vCPU-minutes.", "A calculation may also rest on runs that weren't added for it."]}}